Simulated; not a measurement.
{"formula": "RbCu2TaTe4", "space_group": "Ama2", "property": "infrared spectrum", "method": {"name": "r²SCAN+rVV10, from the harmonic vibrations at Γ and the Born charges, with the response to a field in r²SCAN", "program": "dft", "known_error": "In our tests of r²SCAN on 200 measured infrared and Raman lines of 41 crystals, half of the frequencies were within 1.6% and nine in ten within 7%, soft ones worst, but no intensity was compared with a measurement."}, "notes": ["By symmetry, the optical modes are 9A2, seen in Raman spectra alone; and 13A1 + 9B1 + 14B2, seen in both Raman and infrared spectra.", "Only a few kinds of bond are examined in naming a mode's motion, so it may also stretch others.", "The lines are at their harmonic, transverse frequencies. Stability away from Γ wasn't calculated. Intensities are areas, averaged over directions and for a mole of the formula as it's written. A relative one has the largest as 100, and is null where symmetry forbids the line. Brackets give the direction of the field that is absorbed. Only the main shares of the kinetic energy are given.", "The values leave out spin–orbit coupling.", "The remaining notes are on the crystal's structure and ground state.", "r²SCAN+rVV10 puts Cu's and Ag's filled d levels too high, so such a compound's gap is typically 0.6 to 1.1 eV too narrow, and can close."], "structure": {"cell": {"a": 8.153, "b": 20.351, "c": 5.95}, "sites": [["Rb", "4b", 0.25, 0.186, 0], ["Cu", "4a", 0, 0, 0.2538], ["Cu", "4b", 0.25, 0.396, 0.2438], ["Ta", "4b", 0.25, 0.3957, 0.7435], ["Te", "4b", 0.25, 0.2907, 0.491], ["Te", "4b", 0.25, 0.5018, 0.4845], ["Te", "8c", 0.0123, 0.1052, 0.4985]], "relaxed_in": "r²SCAN+rVV10", "starting_structure": "a calculated one from the Materials Project"}, "values": {"infrared_active_lines": 36, "strongest_line_cm-1": 228, "its_intensity_km_per_mol": 61.7, "total_intensity_km_per_mol": 290, "highest_polar_longitudinal_frequency_cm-1": 233, "lines": [{"frequency_cm-1": 24, "symmetry": "A2", "relative_intensity": null, "raman_active": true, "kinetic_energy": "Te 60%, Rb 31%"}, {"frequency_cm-1": 32, "symmetry": "B1 (∥ a)", "relative_intensity": 4, "raman_active": true, "kinetic_energy": "Te 81%"}, {"frequency_cm-1": 36, "symmetry": "B1 (∥ a)", "relative_intensity": 39, "raman_active": true, "kinetic_energy": "Rb 83%"}, {"frequency_cm-1": 42, "symmetry": "A2", "relative_intensity": null, "raman_active": true, "kinetic_energy": "Rb 62%, Te 35%"}, {"frequency_cm-1": 44, "symmetry": "B2 (∥ b)", "relative_intensity": 0, "raman_active": true, "kinetic_energy": "Te 61%, Ta 24%"}, {"frequency_cm-1": 47, "symmetry": "A1 (∥ c)", "relative_intensity": 0, "raman_active": true, "kinetic_energy": "Te 37%, Rb 37%"}, {"frequency_cm-1": 51, "symmetry": "A2", "relative_intensity": null, "raman_active": true, "kinetic_energy": "Te 66%, Cu 22%"}, {"frequency_cm-1": 57, "symmetry": "B1 (∥ a)", "relative_intensity": 0, "raman_active": true, "kinetic_energy": "Te 74%, Cu 25%"}, {"frequency_cm-1": 57, "symmetry": "B2 (∥ b)", "relative_intensity": 17, "raman_active": true, "kinetic_energy": "Rb 52%, Te 32%"}, {"frequency_cm-1": 60, "symmetry": "A1 (∥ c)", "relative_intensity": 11, "raman_active": true, "kinetic_energy": "Rb 44%, Te 36%"}, {"frequency_cm-1": 63, "symmetry": "B2 (∥ b)", "relative_intensity": 20, "raman_active": true, "kinetic_energy": "Rb 80%, Te 16%"}, {"frequency_cm-1": 65, "symmetry": "B1 (∥ a)", "relative_intensity": 0, "raman_active": true, "kinetic_energy": "Te 84%"}, {"frequency_cm-1": 66, "symmetry": "A1 (∥ c)", "relative_intensity": 0, "raman_active": true, "kinetic_energy": "Rb 60%, Te 25%"}, {"frequency_cm-1": 68, "symmetry": "A2", "relative_intensity": null, "raman_active": true, "kinetic_energy": "Te 61%, Cu 31%"}, {"frequency_cm-1": 71, "symmetry": "B2 (∥ b)", "relative_intensity": 14, "raman_active": true, "kinetic_energy": "Te 40%, Rb 39%, Cu 20%"}, {"frequency_cm-1": 75, "symmetry": "A2", "relative_intensity": null, "raman_active": true, "kinetic_energy": "Te 77%, Ta 21%"}, {"frequency_cm-1": 78, "symmetry": "A1 (∥ c)", "relative_intensity": 19, "raman_active": true, "kinetic_energy": "Te 43%, Rb 41%"}, {"frequency_cm-1": 88, "symmetry": "B1 (∥ a)", "relative_intensity": 8, "raman_active": true, "kinetic_energy": "Te 65%, Ta 19%, Cu 15%"}, {"frequency_cm-1": 89, "symmetry": "B2 (∥ b)", "relative_intensity": 12, "raman_active": true, "kinetic_energy": "Te 59%, Ta 25%"}, {"frequency_cm-1": 94, "symmetry": "A1 (∥ c)", "relative_intensity": 3, "raman_active": true, "kinetic_energy": "Te 70%, Ta 17%"}, {"frequency_cm-1": 96, "symmetry": "A1 (∥ c)", "relative_intensity": 7, "raman_active": true, "kinetic_energy": "Te 65%, Ta 19%, Cu 16%"}, {"frequency_cm-1": 100, "symmetry": "B2 (∥ b)", "relative_intensity": 0, "raman_active": true, "kinetic_energy": "Te 61%, Cu 22%, Ta 16%"}, {"frequency_cm-1": 110, "symmetry": "B2 (∥ b)", "relative_intensity": 1, "raman_active": true, "kinetic_energy": "Te 73%, Cu 23%"}, {"frequency_cm-1": 120, "symmetry": "A2", "relative_intensity": null, "raman_active": true, "kinetic_energy": "Te 81%"}, {"frequency_cm-1": 130, "symmetry": "A1 (∥ c)", "relative_intensity": 0, "raman_active": true, "kinetic_energy": "Te 95%"}, {"frequency_cm-1": 143, "symmetry": "B2 (∥ b)", "relative_intensity": 0, "raman_active": true, "kinetic_energy": "Cu 68%, Te 19%", "motion": "stretches Cu–Te"}, {"frequency_cm-1": 143, "symmetry": "A1 (∥ c)", "relative_intensity": 3, "raman_active": true, "kinetic_energy": "Cu 76%", "motion": "stretches Cu–Te"}, {"frequency_cm-1": 149, "symmetry": "B1 (∥ a)", "relative_intensity": 0, "raman_active": true, "kinetic_energy": "Cu 74%, Te 15%", "motion": "stretches Cu–Te"}, {"frequency_cm-1": 150, "symmetry": "B2 (∥ b)", "relative_intensity": 0, "raman_active": true, "kinetic_energy": "Cu 65%, Te 29%", "motion": "stretches Cu–Te"}, {"frequency_cm-1": 156, "symmetry": "A1 (∥ c)", "relative_intensity": 16, "raman_active": true, "kinetic_energy": "Cu 63%, Te 32%", "motion": "stretches Cu–Te"}, {"frequency_cm-1": 157, "symmetry": "A2", "relative_intensity": null, "raman_active": true, "kinetic_energy": "Cu 61%, Te 33%", "motion": "stretches Cu–Te"}, {"frequency_cm-1": 161, "symmetry": "B2 (∥ b)", "relative_intensity": 0, "raman_active": true, "kinetic_energy": "Cu 57%, Te 41%", "motion": "stretches Cu–Te"}, {"frequency_cm-1": 168, "symmetry": "B1 (∥ a)", "relative_intensity": 3, "raman_active": true, "kinetic_energy": "Cu 70%, Te 29%", "motion": "stretches Cu–Te"}, {"frequency_cm-1": 168, "symmetry": "B1 (∥ a)", "relative_intensity": 1, "raman_active": true, "kinetic_energy": "Cu 66%, Te 33%", "motion": "stretches Cu–Te"}, {"frequency_cm-1": 168, "symmetry": "B2 (∥ b)", "relative_intensity": 0, "raman_active": true, "kinetic_energy": "Cu 63%, Te 37%", "motion": "stretches Cu–Te"}, {"frequency_cm-1": 169, "symmetry": "A2", "relative_intensity": null, "raman_active": true, "kinetic_energy": "Cu 63%, Te 36%", "motion": "stretches Cu–Te"}, {"frequency_cm-1": 172, "symmetry": "A1 (∥ c)", "relative_intensity": 0, "raman_active": true, "kinetic_energy": "Cu 65%, Te 35%", "motion": "stretches Cu–Te"}, {"frequency_cm-1": 185, "symmetry": "A1 (∥ c)", "relative_intensity": 0, "raman_active": true, "kinetic_energy": "Te 99%", "motion": "stretches Ta–Te"}, {"frequency_cm-1": 191, "symmetry": "B2 (∥ b)", "relative_intensity": 5, "raman_active": true, "kinetic_energy": "Te 80%, Cu 19%"}, {"frequency_cm-1": 226, "symmetry": "A2", "relative_intensity": null, "raman_active": true, "kinetic_energy": "Te 50%, Ta 44%", "motion": "stretches Ta–Te"}, {"frequency_cm-1": 227, "symmetry": "A1 (∥ c)", "relative_intensity": 46, "raman_active": true, "kinetic_energy": "Te 49%, Ta 41%", "motion": "stretches Ta–Te"}, {"frequency_cm-1": 227, "symmetry": "B2 (∥ b)", "relative_intensity": 57, "raman_active": true, "kinetic_energy": "Te 49%, Ta 42%", "motion": "stretches Ta–Te"}, {"frequency_cm-1": 228, "symmetry": "A1 (∥ c)", "relative_intensity": 100, "raman_active": true, "kinetic_energy": "Te 48%, Ta 47%", "motion": "stretches Ta–Te"}, {"frequency_cm-1": 230, "symmetry": "B1 (∥ a)", "relative_intensity": 65, "raman_active": true, "kinetic_energy": "Te 49%, Ta 42%", "motion": "stretches Ta–Te"}, {"frequency_cm-1": 231, "symmetry": "B2 (∥ b)", "relative_intensity": 16, "raman_active": true, "kinetic_energy": "Te 47%, Ta 46%", "motion": "stretches Ta–Te"}]}, "ground_state": {"method": "r²SCAN+rVV10", "program": "dft", "energy_above_hull_meV_per_atom": 0, "magnetic_order": "none"}, "notes_on_the_results": {"notes": ["The Born charges, as means over directions and each element's atoms, are 1.51 for Rb, 0.23 for Cu, 1.55 for Ta and −0.88 for Te. A line's dipole needn't follow from the mean Born charges, since their principal values run from 0.91 to 2.48 for Ta and from −2.76 to 0.05 for Te."]}, "run_times": {"this_property": ["r²SCAN+rVV10 finite-difference Γ-point phonons with their ground state (16 atoms, 48 k-points): 4.8 min on 16 vCPUs (AMD EPYC).", "r²SCAN DFPT permittivity and Born charges with their ground state (16 atoms, 48 k-points, further k-points of its own for the field's response): 5 s on one H100 GPU.", "Together these used 77 vCPU-minutes and 5 s of an H100."]}}